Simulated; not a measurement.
{"formula": "TaMnFeCo", "space_group": "F-43m", "property": "optical response and colour of a metal", "method": {"name": "r²SCAN", "program": "dft", "known_error": "In our tests on 21 metals, its reflectance near 633 nm missed the measured one by 4 percentage points in the median, but by 19 to 28 in copper, TiN and AuAl₂, and in an earlier test by 38 in VN."}, "notes": ["The spectrum is that of independent particles, without local fields or spin–orbit coupling. The free electrons' damping isn't calculated, but taken as 0.1 eV. The transitions between bands are smeared by 0.1 eV, and their lifetimes, which would smooth peaks and dips, are left out.", "A reflectance is a flat surface's at normal incidence, and the colour is that of its mirror reflection in daylight. They and ε are means over polarisations. The film is free-standing and has that mean ε, and the sunlight is AM1.5G. The sphere is far smaller than the wavelength, and a value for a range is a mean over photon energy.", "These are the figures of the magnetic order that is given, and can change much with that order. The plasma energy and colour can be far off if the moments are false.", "The lowest plasmon is taken as the first energy at which ε₁ rises through zero with an ε₂ under 2, or under 5 if that zero is sharp. The strongest peak of energy loss can lie far higher. Over 8 eV ε₁ often grazes zero, so the plasmon can be many eV wide, and another zero could have counted. Its energy hasn't been tested against measurement.", "The remaining notes are on the crystal's structure and ground state.", "r²SCAN puts the magnetic metals Cr, Fe and Co too low in energy beside many of their compounds, so one that has been made can seem unstable, most of all where that element is among its competing phases.", "r²SCAN can give a metal moments that are too large, or that the real one lacks, and can choose the wrong order."], "values": {"unscreened_plasma_energy_of_free_electrons_eV": 3.62, "lowest_plasmon_eV": 17.09, "interband_onset_eV": null, "reflectance_percent": {"450 nm": 55, "550 nm": 55, "633 nm": 54, "650 nm": 54}, "permittivity_at_633_nm": {"ε1": 10, "ε2": 26}, "interband_ε2": {"0.5 eV": 36, "0.75 eV": 30, "1 eV": 18, "1.25 eV": 29, "1.5 eV": 31, "2 eV": 26, "3 eV": 22, "5 eV": 14}, "colour_CIELAB": {"L*": 79, "a*": -2, "b*": 0, "C*": 2}, "sunlight_absorbed_by_an_opaque_piece_percent": 44, "daylight_through_a_10_nm_film_percent": 15, "absorption_of_a_small_sphere_in_water_um2_per_um3": {"400 to 700 nm": 9.4, "700 to 1350 nm": 3.8}, "mean_interband_ε2_from_800_to_2500_nm": 29}, "structure": {"cell": {"a": 5.915}, "sites": [["Ta", "4a", 0, 0, 0], ["Mn", "4b", 0.5, 0.5, 0.5], ["Fe", "4c", 0.25, 0.25, 0.25], ["Co", "4d", 0.75, 0.75, 0.75]], "relaxed_in": "r²SCAN", "starting_structure": "a calculated one from the Alexandria database"}, "ground_state": {"method": "r²SCAN", "program": "dft", "energy_above_hull_meV_per_atom": 72, "magnetic_order": "ferromagnetic"}, "notes_on_the_results": {"notes": ["The mean ε₁ first rises through zero at 0.86 eV, but with an ε₂ of 24 that is too damped to count as a plasmon. The lowest zero that is sharp, or has little loss, is the plasmon at 17.09 eV.", "Up to 8 eV, the mean ε₂ of the transitions between bands has local peaks of 33 at 1.4 eV and 20 at 4.3 eV. It is already over 1 at 0.3 eV, the lowest energy that is looked at, so no onset is given. A clear window, in which it stays under 1 just above the plasmon, is looked for only where the plasmon lies under 5 eV.", "The absorption of a small sphere of it in water has no strong, clear peak between 0.5 and 5 eV, but rises to 35 μm² per μm³ by 5 eV. The sphere's plasmon needs ε₁ near −3.5 and a small ε₂."]}, "run_times": {"this_property": ["r²SCAN single point with independent-particle optics (4 atoms, 16×16×16 k-mesh, 72 bands, k·p interpolation between the k-points, spin-polarised): 1.7 min on 4 vCPUs (Intel Xeon)."]}}